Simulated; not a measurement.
{"formula": "Cs2Cu2Si8O19", "space_group": "P2_1/m", "property": "refractive index and optical absorption", "method": {"name": "r²SCAN by independent particles, moved to HSE06's gap, without excitons, local fields, phonons or spin–orbit coupling", "program": "dft", "known_error": "We have no test on magnets, and in our tests on 54 other crystals with direct gaps over 1.2 eV, it missed the refractive index measured below the gap by 3% on average."}, "notes": ["The onsets share the error of HSE06's gap. In our tests on nine magnetic oxides of copper, HSE06's gap was always wider than the measured one, by 1.4 eV on average.", "The remaining notes are on the crystal's structure and ground state.", "r²SCAN can choose the wrong magnetic order, or give one to a crystal that really has none."], "caution": "Some of these results are doubtful; see the notes after them.", "values": {"refractive_index_at_long_wavelengths": 1.51, "electronic_permittivity": 2.28, "refractive_index_at_589_nm": 1.52, "refractive_index_at_589_nm_by_polarisation": {"along b": 1.49, "at 34° from a": 1.53, "at 29° from c": 1.54}, "birefringence_at_long_wavelengths": 0.047, "birefringence_at_589_nm": 0.052, "abbe_number": 65, "onset_of_direct_absorption_at_1_per_μm_eV": 4.7, "onset_above_band_gap_eV": 0.01, "onset_of_direct_absorption_at_10_per_μm_eV": 4.7, "direct_absorption_at_589_nm_per_μm": 0, "efficiency_of_an_ideal_solar_cell_0.5_μm_thick_by_direct_absorption_percent": 0.0}, "structure": {"cell": {"a": 9.97, "b": 8.514, "c": 11.724, "beta": 94.79}, "sites": [["Cs", "2e", 0.0102, 0.25, 0.5469], ["Cs", "2e", 0.403, 0.25, 0.0211], ["Cu", "4f", 0.3498, 0.0072, 0.5156], ["Si", "4f", 0.0569, 0.0654, 0.8852], ["Si", "4f", 0.171, 0.0693, 0.2808], ["Si", "4f", 0.2971, 0.5639, 0.767], ["Si", "4f", 0.4364, 0.5662, 0.2642], ["O", "2a", 0, 0, 0], ["O", "2e", 0.0914, 0.25, 0.9019], ["O", "2e", 0.1257, 0.25, 0.2516], ["O", "2e", 0.5989, 0.25, 0.7569], ["O", "2e", 0.6698, 0.25, 0.2211], ["O", "4f", 0.051, 0.5427, 0.223], ["O", "4f", 0.1967, 0.522, 0.8661], ["O", "4f", 0.194, 0.0298, 0.4128], ["O", "4f", 0.2438, 0.5052, 0.6433], ["O", "4f", 0.3061, 0.0349, 0.2131], ["O", "4f", 0.4408, 0.0215, 0.8137], ["O", "4f", 0.4754, 0.5217, 0.3962]], "relaxed_in": "r²SCAN", "starting_structure": "a calculated one from the Materials Project"}, "ground_state": {"method": "r²SCAN", "program": "dft", "energy_above_hull_meV_per_atom": 0, "magnetic_order": "antiferromagnetic"}, "notes_on_the_results": {"notes": ["Every transition is moved up by 2.49 eV, which makes the least direct gap 4.70 eV, as in HSE06. That is also its band gap, to within 0.02 eV.", "The transition across r²SCAN's least direct gap, at Γ, is weak: its Kane energy 2|p|²/m is 0.06 eV, as a mean over polarisations. Several states lie at each end, and the Kane energy is summed over those at one end. No transition at that point up to 3.0 eV higher has a mean Kane energy of 1 eV. But absorption is strong just above that gap, so the transition across the least direct gap doesn't describe the edge.", "Some polarisation reaches 1 per μm at 4.70 eV, and each has done so by 5.28 eV. But they don't all reach it at once until 7.76 eV.", "Up to 12 eV, the mean ε₂, smoothed by 0.1 eV, has peaks of 0.18 at 5.6 eV, 0.33 at 6.8 eV and 0.87 at 7.7 eV.", "The shift exceeds the gap that it corrects, so the strength of the absorption near the edge is uncertain. Where that absorption is strong, the index is uncertain too, even at long wavelengths. In a magnet one shift for all transitions is crude, and those within an ion's own shell, which colour many such crystals, are missing.", "The remaining notes are on the crystal's structure and ground state.", "Without a U, the gap in r²SCAN of a compound with moments on an open d shell can be several times too narrow."]}, "run_times": {"this_property": ["HSE06 single point with band energies (62 atoms, 8 k-points, bands at 4 k-points, spin-polarised): 2.1 min on 32 vCPUs (AMD EPYC).", "r²SCAN single point with independent-particle optics (62 atoms, 48 k-points, 24-point k-mesh for the optics, 404 bands, k·p interpolation between the k-points, spin-polarised): 4.8 min on 16 vCPUs (AMD EPYC).", "r²SCAN single point with independent-particle optics (62 atoms, 48 k-points, 1 k-point for the optics, 91 empty bands, spin-polarised): 4.8 min on 16 vCPUs (AMD EPYC).", "Together these used 3.6 vCPU-hours."]}}